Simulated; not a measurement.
{"formula": "Li2IrO3", "space_group": "C2/m", "property": "the optical frequencies, with the atoms that move in each", "method": {"name": "lattice dynamics at Γ, starting from the crystal as relaxed in revPBE+D3", "program": "our DFT code", "run_in": "revPBE+D3", "as_run": ["Our DFT code calculated the vibrations at Γ by perturbation theory in revPBE+D3, for the relaxed crystal, in its magnetic order."], "in_general": "The harmonic frequencies at the zone centre of the primitive cell are calculated in the ground state's own method and magnetic order, for a metal or an insulator. They leave out the longitudinal shift, anharmonicity and the rest of the zone, so they can't show that a crystal is stable. Against 15 or more crystals' measurements, r²SCAN's and HSE06's highest frequency was typically 2 or 3% off, more if soft. Our DFT code gives the force constants, or VASP the forces on displaced atoms, from which our own scripts take them. The scripts impose the crystal's symmetry and the acoustic sum rule, and find the modes.", "caveats": ["The ground state's runs didn't search the filling of the open d or f shell, so a state of lower energy, perhaps with a gap, may have been missed."]}, "notes": ["Our DFT code calculated the vibrations at Γ by perturbation theory in revPBE+D3, for the relaxed crystal, in its magnetic order."], "caution": "Some of these results are doubtful; see the notes after them.", "structure": {"cell": {"a": 4.938, "b": 8.934, "c": 5.057, "beta": 108.78}, "sites": [["Li", "2a", 0, 0, 0], ["Li", "2d", 0, 0.5, 0.5], ["Li", "4g", 0, 0.3409, 0], ["Ir", "4h", 0, 0.1703, 0.5], ["O", "4i", 0.2322, 0, 0.7303], ["O", "8j", 0.2492, 0.1672, 0.2523]], "relaxed_in": "revPBE+D3", "starting_structure": "a calculated one from the Open Quantum Materials Database"}, "values": {"lowest_optical_vibration_at_Γ_in_cm⁻¹": -90, "highest_vibration_at_Γ_without_the_longitudinal_shift_in_cm⁻¹": 627}, "notes_on_the_results": {"notes": ["Optical vibrations at Γ in cm⁻¹, each with the element that has the largest share of its kinetic energy: 90i (83% Ir), 166 (93% Ir), 211 (95% Li), 218 (89% Ir), 240 (78% Li), 261 (70% Li), 282 (97% O), 301 (61% O), 312 (77% O), 318 (79% O), 320 (91% Li), 326 (67% Li), 343 (92% Li), 345 (95% Li), 353 (66% O), 367 (97% Li), 391 (77% Li), 403 (83% Li), 403 (94% O), 416 (80% Li), 460 (89% O), 469 (72% Li), 500 (67% O), 502 (94% O), 502 (87% O), 504 (83% O), 521 (91% O), 530 (83% O), 541 (100% O), 542 (99% O), 552 (64% O), 564 (99% O), 627 (100% O).", "An imaginary frequency means that in revPBE+D3 the crystal would distort along that vibration. Moving the atoms along the vibration at 90i cm⁻¹ would lower the space group to P-1.", "By site, the lowest vibration's kinetic energy is 83% Ir and 11% O2.", "With an imaginary vibration, no element's frequency in step with its copies is given, nor the root mean square of all."], "on_the_method": {"caveats": ["An imaginary frequency means that in revPBE+D3 the crystal would distort along that vibration."]}}, "run_times": {"this_calculation": ["Our DFT code, revPBE+D3 DFPT Γ-point phonons with their ground state (24 atoms, 432 k-points, spin-polarised): 76 min on 16 vCPUs (AMD EPYC)."]}}